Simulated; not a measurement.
{"formula": "Rb2AgU2S6", "space_group": "C2/m", "property": "orbital make-up of the electronic states", "method": {"name": "r²SCAN+rVV10, with Löwdin's projections of the states", "program": "our DFT code", "known_error": "In our tests on 61 crystals, our DFT code and VASP agreed within 0.05 eV on a centre and 1 point on a share nine times in ten, but another choice of orbitals often changes a share by 10 to 60% of itself, and typically moves a centre by 0.1 eV, or by 0.3 for an early metal's d and 0.7 for a metal's p."}, "notes": ["Our DFT code projects the states on free atoms' orbitals, made orthogonal by Löwdin's method, and our own script averages over energy, so counts and shares are approximate.", "A shell's centre is the mean energy of the middle 80% of its filled states, over all its element's atoms, and its marks are the means around their 10% and 90% points. Its count includes its share of the bonds, so a formally empty shell has one too.", "Energies are from the valence-band top, and states are counted down to −12 eV, or −17 for Rb 4p, U 6d and S 3p. A shell may have gaps between its marks, so its centre is a mean and needn't be a level. Weight in a distant band can pull a mark far out, and the centre too.", "In reality the 5f states of U are much changed by spin–orbit coupling and by correlation, which are left out, so their figures are only a rough guide.", "The shares of the highest filled and the lowest empty state are means over any states that are degenerate with them. Those within 0.3 eV can differ, since a flatter band nearby can outweigh that state.", "The rest of the states lies in shells that aren't named, such as most elements' outer s, or in no orbital, as between the atoms. Most metals' empty p shells aren't projected on, so their neighbours' counts and shares take in part of that weight.", "The d shell of U is wide enough to take in part of the neighbours' states, so its weight in the filled states can be too high.", "These states are calculated without spin–orbit coupling, which would split Rb 4p.", "The remaining notes are on the crystal's structure and ground state.", "A partly filled 5f shell has several states in r²SCAN, and a calculation can end in one that is up to 0.1 eV per atom above the lowest, with another gap and another ranking of the magnetic orders.", "The ground state's moments on uranium are the spins alone, without the orbital moments that spin–orbit coupling brings. The real moments on uranium, and their order, may be quite different, or they may vanish.", "r²SCAN puts the filled 5f levels of uranium too high and the empty ones too low, so the real gap may be much wider than r²SCAN's.", "With spin–orbit coupling a gap in r²SCAN+rVV10 is usually too narrow, so it needn't be nearer the real one than the gap without.", "r²SCAN+rVV10 can choose the wrong magnetic order, or give one to a crystal that really has none."], "caution": "The crystal's structure or ground state is in some doubt; see the notes after the results.", "values": {"filled_shells": {"Rb 4p": {"electrons_per_atom": 6.0, "centre_eV": -11.45, "lower_mark_eV": -12.1, "upper_mark_eV": -11.2}, "Ag 4d": {"electrons_per_atom": 9.9, "centre_eV": -3.57, "lower_mark_eV": -4.3, "upper_mark_eV": -1.8}, "U 6d": {"electrons_per_atom": 2.5, "centre_eV": null, "lower_mark_eV": null, "upper_mark_eV": -2.5}, "U 5f": {"electrons_per_atom": 2.8, "centre_eV": -1.41, "lower_mark_eV": -2.9, "upper_mark_eV": -0.3}, "S 3p": {"electrons_per_atom": 4.6, "centre_eV": -2.97, "lower_mark_eV": -4.3, "upper_mark_eV": -1.7}}, "shares_within_0.3_eV_of_the_valence_band_top_percent": {"U 5f": 84, "S 3p": 6, "U 6d": 6, "the rest": 4}, "shares_within_0.3_eV_of_the_conduction_band_bottom_percent": {"U 5f": 82, "S 3p": 8, "U 6d": 6, "the rest": 3}, "shares_of_the_highest_filled_state_percent": {"U 5f": 80, "S 3p": 9, "U 6d": 7, "the rest": 4}, "shares_of_the_lowest_empty_state_percent": {"U 5f": 79, "S 3p": 12, "U 6d": 5, "the rest": 3}, "other_spins_edge_below_the_valence_band_top_eV": 1.08, "other_spins_edge_above_the_conduction_band_bottom_eV": 0.96, "top_and_bottom_have_opposite_spins": false}, "structure": {"cell": {"a": 6.804, "b": 12.046, "c": 7.993, "beta": 104.84}, "sites": [["Rb", "4g", 0, 0.1543, 0], ["Ag", "2c", 0, 0, 0.5], ["U", "4h", 0, 0.3349, 0.5], ["S", "4i", 0.2918, 0, 0.3119], ["S", "8j", 0.2356, 0.1807, 0.6914]], "relaxed_in": "r²SCAN+rVV10", "starting_structure": "a calculated one from the Alexandria database"}, "ground_state": {"method": "r²SCAN+rVV10", "program": "our DFT code", "energy_above_hull_meV_per_atom": 42, "magnetic_order": "ferromagnetic", "kind_of_order_is_decided_in_this_method": false}, "notes_on_the_results": {"notes": ["Part of U 6d lies far down, among the s bands, which pull its lower mark down to −12.9 eV, and can pull its centre too, which comes out at −5.16 eV, so neither is given as a value.", "The highest energy at which Rb 4p holds most of the states is −11.02 eV, and the next band begins 6.15 eV above that.", "The remaining notes are on the crystal's structure and ground state.", "The magnetic order is undecided, since an order that lay near or below parallel spins in rougher runs has no final run on this structure.", "A distortion to a lower symmetry shifts atoms by up to 0.01 Å, which is averaged out in the structure that is given."]}, "run_times": {"this_property": ["Our DFT code, r²SCAN+rVV10 single point with density of states (22 atoms, 60 k-points, 280-point k-mesh for the density of states, spin-polarised): 11 min on 16 vCPUs (Intel Xeon)."]}}